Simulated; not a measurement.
{"film": "amorphous Ga–Zn oxide (Ga:Zn = 1:1)", "defect": "an oxygen vacancy", "method": "Plane-wave PAW DFT in VASP 6.6.1, with the potentials In_d, Ga_d_GW, Zn, O and H, at 450 eV, in a periodic amorphous cell of about 72 metal atoms, made self-consistent at the one k-point (¼, ¼, ¼). Each run begins with a rough one in PBEsol, which in a charged cell gives a BRMIX warning, as it starts from neutral atoms. Every run is a single point at a structure that r²SCAN relaxed in our DFT code, in a cell that a learned potential had quenched. A defect's structure is a minimum from a search about one site. It needn't be the lowest there, nor its charge the stable one. The cell has one defect for about 100 O, and a uniform background cancels any charge. Its O are matched to the perfect film's by the least movement, which also names any vacant site, and a distance from the defect is from the nearest of that site and its H. r²SCAN and LAK are meta-GGAs, and HSE06 is a screened hybrid. A shift is a core electron's binding energy, as XPS sees it, less its element's mean in the perfect cell. An initial-state shift has no hole, and is that of the depth of r²SCAN's 1s level, for the metals too. A shift with the hole comes from the cost in total energy of taking an electron from one atom's O 1s, In 3d, Ga 2p or Zn 2p shell and out of the cell, while the valence electrons relax, without spin, and the atoms and the other core electrons are held. That cost less the 1s level's depth is set against its mean over eight O, or two atoms of that metal, drawn at random from the perfect cell, and the difference is added to the initial-state shift. A defect's cell is aligned with the perfect one on the levels of the half of the atoms that lie furthest from the defect. The atoms described are any hydroxyl's O, the nearest metal to any H on metal and, where electrons are trapped, the nearby metal or pair of metals whose spheres gain most s electrons in r²SCAN. Beside an H, those must also match the metals that hold the electrons in our DFT code. If that leaves no O or no metal, the most changed one is added, which is that within 4 Å whose 1s level the defect moves most, up or down. In, Ga and Zn count as bonded to O within 2.65, 2.35 and 2.5 Å, and to H within 2.45, 2.2 and 2.25, and H to O within 1.3.", "film's_making": "The film is modelled by 8 cubic, periodic and stoichiometric cells of 162 atoms, with no surface and no hydrogen of their own. A learned potential cooled each from a melt, at 10 K/ps from 1,900 to 700 K, at no pressure. r²SCAN relaxed the cells to zero pressure, though a cube keeps a shear stress of about 1 GPa, and aged them: it put a vacancy (neutral, and +2) or a proton at each O, or a hydride beside each metal atom, relaxed, undid that and relaxed again, and kept any form that was over 0.04 eV lower with no O–O or metal–metal bond. A wider search can still find lower ones. A sputtered or ALD film isn't made so, and its structure may differ.", "known_errors": "An initial-state shift can have the wrong sign beside a defect: in our first 450 or so defects, r²SCAN's hole added 0.4 to 1.0 eV at a hydroxyl, and took 0.3 to 1.0 eV from a metal with trapped electrons, 0.2 ± 0.1 from a hydride's metal and 0.1 ± 0.2 from an O beside a vacancy. Beside a charged defect that was alone, with no free carriers, the shifts would be roughly 0.2 eV higher for each positive charge and lower for each negative one, which can be 100% of them, and that isn't added. The few drawn atoms leave the zero of the shifts with a hole unsure by about 0.04 eV, or 8% of a shift of 0.5 eV. In five defects' cells, a cutoff of 600 eV or four k-points moved r²SCAN's shifts by at most 0.01 eV, or 2% of their mean size. Between gases, such shifts were within about 5% of those of PySCF with all electrons, though each metal had only two or three gases. No larger cell was tried, and no second code has repeated a film.", "lab_check": "Against hydroxyls' measured O 1s shifts in eight crystalline hydroxides and oxyhydroxides, r²SCAN's were 14% (0.16 eV) off on average, mostly too small, which passes our bar of 25%. LAK's and HSE06's were 12% off. In amorphous InGaZnO₄, ZnGa₂O₄ and ZnAl₂O₄, seven separations of O 1s from a metal's line, less the same in that metal's own oxide, were 92% (0.23 eV) off in r²SCAN, which misses that bar, though the sources themselves scatter by 0.1 to 0.3 eV. The shifts of metal–metal bonds in GaSe and InSe had the right sign and were 33% too small, but are too few for a test. No shift at a vacancy or a hydride was checked.", "series": "XPS shifts: oxygen vacancies in amorphous Ga–Zn oxide (Ga:Zn = 1:1)", "cell": {"name": "cell 2, site 98", "atoms_with_no_defect": "Ga36 Zn36 O90", "side_Å": 12.53, "film's_density_g/cm³": 5.17}, "charge": "0", "metals_about_the_vacant_site_in_the_perfect_film": "GaZn3", "atoms_within_4_Å_of_the_defect_or_described_below,_by_their_numbers_in_this_cell,_xyz_in_Å": "the vacant site: 0.00 0.00 0.00; Ga 6: -0.77 -1.22 0.72; Zn 47: 1.39 -0.80 -0.87; Zn 60: 1.07 2.23 0.35; Zn 44: -1.32 -0.92 -2.21; O 141: 2.13 1.42 -1.05; O 150: -1.98 -1.92 -0.62; O 75: 0.47 -0.62 -2.79; O 112: 2.74 -0.78 0.60; O 85: -2.43 -0.70 1.74; O 83: -2.47 2.11 0.14; O 157: -0.25 -2.83 1.82; O 136: 1.40 -2.75 -1.43; O 149: -0.28 2.45 -2.37; O 84: 2.42 1.97 1.73; Ga 35: 2.95 0.26 2.07; Ga 13: -3.33 0.98 1.38; O 146: 0.01 3.70 0.73; Ga 30: 1.54 2.43 -2.48; O 76: -2.77 0.38 -2.63; Zn 63: 0.30 -1.85 3.43; Zn 51: -1.10 1.17 3.63", "about_this_form": ["The perfect film here is a lower form of the cell, to which the search for this defect led, though the drawn atoms are the first form's."], "atoms": [{"line": "O 1s of atom 136", "is": "the most changed O within 4 Å", "neighbours_(and_how_many_O_each_metal_has)": "Ga at 1.83 Å (4 O), Zn at 1.94 Å (4 O), Zn at 2.02 Å (4 O)", "from_the_defect_Å": 3.4, "in_the_perfect_film": "Ga at 1.85 Å (4 O), Zn at 1.95 Å (4 O), Zn at 1.98 Å (4 O)", "moved_from_there_Å": 0.34, "initial-state_shift_in_r²SCAN_eV": -0.95, "of_which_the_change_from_the_perfect_film_eV": -0.42, "shift_with_the_hole_eV": {"r²SCAN": -1.11, "LAK": -1.14, "HSE06": -1.17}}, {"line": "Ga 2p of atom 6", "is": "a metal with a share of the trapped electrons", "neighbours": "O at 1.94, 2.01 and 2.02 Å; nearest metal Zn at 2.72 Å", "from_the_defect_Å": 1.62, "in_the_perfect_film": "O at 1.82, 1.86, 1.87 and 1.90 Å; nearest metal Zn at 2.76 Å", "moved_from_there_Å": 0.24, "s_electrons_gained_in_r²SCAN": 0.18, "initial-state_shift_in_r²SCAN_eV": -0.13, "of_which_the_change_from_the_perfect_film_eV": -0.23, "shift_with_the_hole_eV": {"r²SCAN": -0.66, "LAK": -0.67, "HSE06": -0.7}}], "other_atoms_within_4_Å": {"columns": "the atom (and its neighbours), its distance from the defect in Å, its initial-state shift in r²SCAN, and the change in that from the perfect film, in eV", "rows": ["Zn 47 (4 O) 1.83 0.00 0.17", "Zn 60 (3 O, was 4 O) 2.50 0.61 0.59", "Zn 44 (4 O) 2.74 0.24 0.16", "O 141 (GaZn3) 2.77 0.21 0.10", "O 150 (Ga2Zn2) 2.83 -0.22 -0.13", "O 75 (Zn4) 2.90 -0.44 0.07", "O 112 (GaZn2) 2.91 -0.55 0.08", "O 85 (Ga2Zn2) 3.07 -0.01 -0.36", "O 83 (Ga2Zn) 3.25 -0.32 -0.01", "O 157 (GaZn3, was GaZn2) 3.38 0.38 0.28", "O 149 (GaZn2) 3.42 -0.47 0.00", "O 84 (Ga2Zn) 3.57 0.15 0.09", "Ga 35 (4 O) 3.61 0.09 0.09", "Ga 13 (5 O) 3.73 -0.07 -0.10", "O 146 (GaZn2) 3.77 -0.33 0.19", "Ga 30 (4 O) 3.80 -0.15 -0.01", "O 76 (GaZn3) 3.84 0.45 0.26", "Zn 63 (4 O) 3.91 0.29 0.18", "Zn 51 (3 O) 3.97 0.18 -0.05"]}, "initial-state_shifts_in_r²SCAN_of_the_cell's_89_O": {"mean_change_from_the_perfect_film_of_the_12_within_4_Å_eV": 0.01, "greatest_eV": {"here": 0.82, "at_the_same_sites_in_the_perfect_film": 0.79}, "number_over_+0.8_eV": {"here": 1, "at_the_same_sites_in_the_perfect_film": 0}}, "mean_seconds_for_one_hole_on_16_vCPUs,_with_the_last_two_starting_from_r²SCAN's_orbitals": {"the start in PBEsol": 235, "r²SCAN": 269, "LAK": 371, "HSE06": 2423}, "run_times": ["r²SCAN ground state, with core levels and field gradients, in VASP, 2 runs (161 to 162 atoms): 537 to 987 s each on 16 vCPUs (AMD EPYC, Intel Xeon).", "single points with a core hole in r²SCAN, then LAK, then HSE06, in VASP, 2 runs (161 atoms): 3,047 to 3,553 s each on 16 vCPUs (AMD EPYC, Intel Xeon).", "LAK ground state, with core levels and field gradients, in VASP (161 atoms): 617 s on 16 vCPUs (AMD EPYC).", "HSE06 ground state, with core levels and field gradients, in VASP (161 atoms): 2,731 s on 16 vCPUs (Intel Xeon)."]}